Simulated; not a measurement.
{"formula": "K4ZrTe4", "space_group": "P4_2/nmc", "property": "lattice thermal conductivity", "of": {"temperature_K": 300}, "method": {"name": "the phonons' Boltzmann equation with three-phonon, four-phonon and isotope scattering, and wave-like tunnelling between branches, on forces from r²SCAN+rVV10", "program": "The DFT code, phono3py 4.13 and FourPhonon 1.3, with our own scripts for the force constants", "known_error": "In our test of r²SCAN near 300 K on 7 crystals with such strongly damped phonons, it was typically a factor of 1.4 from the measured value, and mostly too low."}, "notes": ["The crystal is taken as perfectly ordered, and any mixing of its elements on one kind of site, as in a solid solution, would usually lower the conductivity, and greatly if their masses differ widely.", "The conductivity is a mean over directions, for the perfect lattice as it is at 0 K, whether or not that survives to this temperature.", "The force constants were fitted to the forces in 66 randomly displaced supercells, with Born charges found by perturbation theory with r²SCAN.", "The strongest bonds set the cubic forces' share, which says little of a loosely held atom.", "The carriers' medians are weighted by the heat that each mode carries, and that of the free path needn't be the product of the other two. These medians follow whichever modes still carry the heat, so more scattering can raise them.", "Branches are counted from the lowest at each wavevector.", "The phonons' mesh has 441 wavevectors, and a listed mode's share of the heat is that of all its equivalent wavevectors together. The modes nearest Γ also stand for the longer waves that the mesh misses, so their shares, and those of the lowest frequencies, depend on the mesh. The four-phonon rates are sampled at random, so the lifetime and share of a mode that is scattered mostly that way can be far off.", "Tunnelling between branches is in the conductivity, and is left out of the shares of the heat and of the medians.", "Wavevectors q are in the reciprocal axes of the conventional cell.", "The values leave out spin–orbit coupling.", "The remaining notes are on the crystal's structure and ground state.", "The gap in r²SCAN+rVV10 is typically 20 to 30% too narrow, by our tests."], "caution": "Some of these results are doubtful; see the notes after them.", "structure": {"origin_choice": 2, "cell": {"a": 9.932, "c": 7.55}, "sites": [["K", "8g", 0.25, 0.0253, 0.5837], ["Zr", "2a", 0.75, 0.25, 0.75], ["Te", "8g", 0.25, 0.5232, 0.0449]], "relaxed_in": "r²SCAN+rVV10", "starting_structure": "a calculated one from the Alexandria database"}, "values": {"conductivity_W_per_m_K": 0.51, "conductivity_by_axis_W_per_m_K": {"a": 0.55, "b": 0.55, "c": 0.42}, "isotopically_pure_conductivity_W_per_m_K": 0.51, "conductivity_in_100_nm_grains_W_per_m_K": 0.39, "conductivity_by_axis_within_one_100_nm_grain_W_per_m_K": {"a": 0.42, "b": 0.42, "c": 0.33}, "frequency_below_which_heat_is_carried_in_100_nm_grains_cm-1": {"50%": 22, "90%": 57}, "percent_of_heat_by_the_lowest_three_branches_in_100_nm_grains": 58, "lattice_thermal_diffusivity_mm2_per_s": 0.52, "isochoric_heat_capacity_MJ_per_m3_K": 0.98, "heat_carriers": {"median_free_path_nm": 21, "median_speed_km_per_s": 1.1, "median_lifetime_ps": 14, "percent_of_heat_capacity_that_carries_half_the_heat": 0.59}, "frequency_below_which_heat_is_carried_cm-1": {"50%": 17, "90%": 47}, "percent_of_heat_by_frequency_cm-1": {"0 to 10": 20, "10 to 20": 38, "20 to 30": 17, "30 to 40": 11, "40 to 50": 6, "50 to 60": 3, "60 to 70": 2, "over 70": 4}, "percent_of_heat_by_branch": {"1": 27, "2": 18, "3": 24, "4": 4, "5": 4, "6": 3, "7 to 54": 20}, "modes_that_carry_the_most_heat": [{"branch": 3, "at": "q = (1/7, 0, 0)", "equivalent_wavevectors": 4, "frequency_cm-1": 13, "speed_km_per_s": 2.6, "lifetime_ps": 53, "percent_of_heat": 8.0}, {"branch": 3, "at": "q = (1/7, 0, 1/9)", "equivalent_wavevectors": 8, "frequency_cm-1": 17, "speed_km_per_s": 2.4, "lifetime_ps": 28, "percent_of_heat": 6.1}, {"branch": 1, "at": "q = (1/7, 0, 0)", "equivalent_wavevectors": 4, "frequency_cm-1": 5, "speed_km_per_s": 1.1, "lifetime_ps": 190, "percent_of_heat": 5.0}, {"branch": 1, "at": "q = (1/7, 1/7, 1/9)", "equivalent_wavevectors": 8, "frequency_cm-1": 10, "speed_km_per_s": 1.2, "lifetime_ps": 66, "percent_of_heat": 3.0}, {"branch": 2, "at": "q = (1/7, 1/7, 0)", "equivalent_wavevectors": 4, "frequency_cm-1": 8, "speed_km_per_s": 1.1, "lifetime_ps": 100, "percent_of_heat": 2.2}, {"branch": 1, "at": "q = (1/7, 1/7, 0)", "equivalent_wavevectors": 4, "frequency_cm-1": 7, "speed_km_per_s": 1.0, "lifetime_ps": 110, "percent_of_heat": 2.2}, {"branch": 3, "at": "q = (0, 0, 1/9)", "equivalent_wavevectors": 2, "frequency_cm-1": 12, "speed_km_per_s": 2.4, "lifetime_ps": 32, "percent_of_heat": 2.1}, {"branch": 2, "at": "q = (0, 0, 1/9)", "equivalent_wavevectors": 2, "frequency_cm-1": 5, "speed_km_per_s": 1.1, "lifetime_ps": 160, "percent_of_heat": 2.0}], "heat_capacity_weighted_anharmonic_linewidth_percent_of_frequency": 5.3, "cubic_forces_at_classical_thermal_displacements_percent_of_harmonic": 23, "four_phonon_percent_of_heat_carrying_phonons_scattering": 21, "tunnelling_percent_of_conductivity": 17}, "ground_state": {"method": "r²SCAN+rVV10", "program": "dft", "energy_above_hull_meV_per_atom": 0, "magnetic_order": "none"}, "notes_on_the_results": {"notes": ["The conductivity would be 26% higher without four-phonon scattering, and unchanged in the relaxation-time approximation.", "Our own correction for the longest sound waves, which phono3py's mesh samples poorly, gives 13% of the conductivity.", "The grains' walls are taken to scatter every phonon. The conductivity in grains includes 0.09 W/(m K) of tunnelling, which was calculated again with the walls' scattering added to the modes' widths. The values by axis within one grain include tunnelling.", "Tunnelling isn't calculated again for the mean values without four-phonon scattering and with one isotope of each element, but is held at 0.09 W/(m K).", "By the fitted force constants, the lowest optical mode at Γ is 20 cm⁻¹, moving the atoms mostly perpendicular to c, with 75% of its kinetic energy on Te and 25% on K; and the lowest mode of the waves that double the cell, at M, is 17 cm⁻¹, moving the atoms mostly along c, with 72% of its kinetic energy on Te, 17% on K and 11% on Zr. Under 40 cm⁻¹ the fit can be off by tens of cm⁻¹, and can hide a weak instability. A mode can be low because its atoms are heavy, so these shares needn't show which atom is held most loosely.", "At 300 K its phonons are strongly damped. Heat then also shifts their frequencies, which is left out, and can change the value by a third or more.", "A separate calculation of its harmonic spectrum, by frozen waves, found no imaginary mode at its own wavevectors."]}, "run_times": {"this_property": ["Drawing of randomly displaced supercells: 1 s on 4 vCPUs (Intel Xeon).", "r²SCAN+rVV10 single point, 70 runs: from 15 s (54 atoms, 4 k-points) to 2.7 min (90 atoms, 2×2×2 k-mesh) on 16 vCPUs (Intel Xeon), summing to 46 min.", "r²SCAN DFPT permittivity and Born charges with their ground state (18 atoms, 24 k-points, further k-points of its own for the field's response): 17 s on 16 vCPUs (Intel Xeon).", "phono3py and FourPhonon, phonon Boltzmann transport with three-phonon scattering and randomly sampled four-phonon processes, after a fit of force constants to given forces (18 atoms, 441 three-phonon q-points): 3.0 min on 16 vCPUs (Intel Xeon).", "Together these used 13 vCPU-hours."]}}